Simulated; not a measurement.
{"formula": "EuTe", "space_group": "Fm-3m", "property": "sound speeds, the Debye temperature, and rough estimates of the thermal conductivity", "method": {"name": "Christoffel's equation for sound, starting from the crystal as relaxed in BLYP", "program": "dft", "run_in": "BLYP", "by_quantity": ["Debye temperature, longitudinal speed of sound, transverse speed of sound: BLYP, from the elastic constants"], "in_general": "The elastic constants, from strained cells in the ground state's own method, give the speeds and the Debye temperature. Cahill's model gives the conductivity of a glass, and Slack's formula a rough one for the crystal, with no scattering calculated and the anharmonicity guessed from Poisson's ratio. In our test on 51 measured crystals, with r²SCAN's elastic constants, Slack's was typically off by a factor of 2.6, either way. The ground state's own program gives the stresses. Our own scripts fit the elastic constants to them, and apply the published formulas.", "caveats": ["The ground state's runs didn't search the filling of the open d or f shell, so a state of lower energy, perhaps with a gap, may have been missed."]}, "structure": {"cell": {"a": 6.709}, "sites": [["Eu", "4a", 0, 0, 0], ["Te", "4b", 0.5, 0.5, 0.5]], "relaxed_in": "BLYP", "starting_structure": "a measured one from the Crystallography Open Database"}, "values": {"longitudinal_sound_speed_of_a_polycrystal_in_km/s": 3.05, "shear_sound_speed_of_a_polycrystal_in_km/s": 1.86, "Debye_mean_of_the_sound_speeds_in_km/s": 2.03, "highest_sound_speed_in_any_direction_in_km/s": 3.4, "lowest_sound_speed_in_any_direction_in_km/s": 1.62, "acoustic_impedance_of_a_polycrystal_in_MRayl": 18.7, "Debye_temperature_from_the_elastic_constants_in_K": 180, "least_lattice_thermal_conductivity_at_300_K_by_Cahill's_model_in_W/(m_K)": 0.33, "lattice_thermal_conductivity_at_300_K_by_Slack's_formula_in_W/(m_K)": null}, "notes_on_the_results": {"notes": ["Sound, from the elastic constants by the DFT code's BLYP: in a polycrystal 3.05 km/s lengthwise and 1.86 in shear, from a bulk modulus of 28.9 GPa, a shear modulus of 21.2 GPa and a density of 6.15 g/cm³. Its acoustic impedance is 18.7 MRayl.", "The three waves' speeds in km/s are 3.40, 1.62 and 1.62 along a. Over all directions they range from 1.62 to 3.40.", "Debye temperature: 180 K, from a mean speed of 2.03 km/s, which is over the single crystal's directions and weights the slowest waves most.", "Cahill's model gives 0.33 W/(m K) at 300 K for the conductivity that its lattice would have as a glass, which is roughly the least that it could have.", "In BLYP it is a metal, whose electrons carry and scatter heat, so Slack's estimate is left out."]}, "run_times": {"this_calculation": ["BLYP relaxation in a fixed cell for the elastic constants, 2 runs (2 atoms, 17×17×17 k-mesh, spin-polarised, 1 step): 61 to 76 s each on 16 vCPUs (Intel Xeon).", "BLYP relaxation in a fixed cell for the elastic constants (2 atoms, 17×17×17 k-mesh, spin-polarised, 1 step): 16 s on 4 vCPUs (Intel Xeon).", "Together these used 38 vCPU-minutes."]}}